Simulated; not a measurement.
{"material": "amorphous Ge₆Se₆₀Te₃₄", "nominal_atomic_percent": {"Ge": 6.0, "Se": 60.0, "Te": 34.0}, "how_its_cells_were_made": "A learned potential (a NEP) cooled 6 melts of about 100 atoms (starting temperature 1200 K) at 0.7 K/ps, under 0.3 GPa, and another, PET-MAD, annealed them. VASP, in r²SCAN+rVV10 without spin, then relaxed each glass's atoms and volume at 0 K. The melts were cooled under a load, which was chosen to bring six trial glasses near their measured densities. So fast a quench leaves more disorder than a real glass has, and the composition may really crystallise or unmix.", "cell": "Number 3 of 6. One cell's values scatter about the glass's.", "atoms_in_the_cell": {"Ge": 6, "Se": 60, "Te": 34}, "structure": {"method": "A learned potential's quench, last relaxed in r²SCAN+rVV10 by our DFT code.", "cubic_cell_side_angstrom": 14.825, "positions_angstrom": {"Ge": [[10.02, 6.34, 1.74], [7.92, 3.07, 11.1], [6.29, 5.77, 12.27], [8.68, 3.74, 2.66], [5.18, 0.6, 14.55], [1.29, 6.73, 3.71]], "Se": [[4.3, 9.47, 12.49], [4.57, 10.82, 10.55], [5.17, 2.81, 0.59], [10.08, 13.07, 10.85], [5.63, 3.63, 11.49], [5.08, 2.22, 4.82], [7.92, 13.35, 5.45], [14.3, 4.64, 11.13], [12.22, 6.13, 13.42], [3.54, 0.71, 12.77], [10.58, 8.12, 3.21], [8.67, 4.34, 9.21], [8.6, 5.91, 12.79], [7.7, 5.75, 1.83], [10.91, 4.12, 1.97], [7.21, 14.68, 13.59], [7.85, 1.61, 1.89], [7.09, 11.3, 0.42], [13.17, 2.27, 3.93], [9.08, 3.58, 13.14], [1.61, 7.75, 5.8], [0.83, 1.2, 6.47], [8.3, 9.46, 12.38], [12.47, 11.99, 1.93], [3.1, 5.18, 3.29], [13.1, 14.52, 8.6], [10.95, 7.21, 10.18], [13.3, 13.99, 12.69], [13.57, 10.38, 3.36], [10.41, 0.93, 13.92], [6.21, 7.31, 10.43], [0.53, 0.13, 1.67], [5.11, 14.48, 7.76], [4.72, 14.49, 10.95], [10.08, 0.42, 10.06], [8.43, 3.81, 5.04], [7.75, 0.89, 10.22], [3.87, 5.05, 7.1], [4.39, 9.58, 2.32], [14.0, 0.11, 3.67], [4.06, 6.74, 9.75], [11.19, 8.06, 7.95], [12.18, 11.09, 8.9], [11.12, 7.6, 0.04], [14.03, 10.08, 11.8], [8.01, 0.53, 6.69], [4.42, 13.81, 1.33], [1.46, 8.21, 1.78], [6.1, 13.08, 12.21], [7.14, 11.17, 8.37], [2.43, 11.66, 10.01], [14.66, 8.19, 8.93], [4.98, 7.38, 4.27], [7.7, 9.11, 14.61], [8.92, 11.9, 7.04], [2.0, 10.62, 7.91], [13.7, 5.16, 0.21], [5.73, 6.05, 6.14], [9.85, 0.52, 1.37], [14.02, 5.71, 3.67]], "Te": [[0.24, 10.61, 14.03], [1.71, 12.66, 6.41], [9.97, 6.24, 6.55], [13.9, 12.51, 10.26], [1.73, 2.26, 8.54], [0.9, 5.93, 9.49], [0.46, 0.56, 11.68], [8.75, 8.12, 4.99], [4.88, 9.74, 5.38], [13.79, 1.91, 9.72], [13.09, 0.69, 0.25], [1.77, 12.85, 13.5], [13.86, 7.59, 6.58], [2.39, 7.97, 11.41], [14.24, 3.02, 13.74], [9.96, 1.87, 5.7], [0.05, 3.58, 5.46], [13.01, 11.08, 6.49], [4.1, 11.71, 14.67], [4.36, 13.17, 5.76], [11.1, 4.71, 9.82], [11.85, 13.53, 5.69], [2.45, 5.71, 13.35], [3.16, 1.06, 3.72], [1.26, 10.47, 2.92], [10.54, 12.45, 3.51], [10.8, 10.13, 12.4], [6.59, 10.67, 3.05], [10.56, 12.77, 13.44], [4.68, 2.44, 7.36], [1.54, 3.22, 2.72], [2.64, 2.96, 14.81], [6.49, 8.8, 7.52], [4.85, 6.54, 14.34]]}}, "density": {"method": "The volume that VASP's r²SCAN+rVV10 gave after the learned potential's quench.", "known_error": "It was about 4% under the measured density in 32 chalcogenide glasses and films.", "g_per_cm3": 4.85}, "thermal_conductivity": {"method": "Calculated by the harmonic theory of Allen and Feldman, in r²SCAN+rVV10 without spin, by our plane-wave PAW DFT code. That relaxed the cell's atoms again at its volume, to 0.003 eV/Å, and found its force constants by perturbation theory, at 300 eV and Γ. They were interpolated to 4×4×4 wavevectors. The long-ranged forces of the Born charges are left out in this cell, where the filled and empty levels at that k-point, which may be a defect's, lie within 0.5 eV, and the levels there are smeared by 0.05 eV. A mode's diffusivity sums its couplings to the others by the heat flux, and we gave that sum's delta function a Gaussian's standard deviation of 0.31 meV, which is four spacings of the lower half of the modes. The modes have Bose–Einstein statistics, and the structure is frozen at every temperature. Anharmonicity, the long free paths of sound waves, any electrons' heat and a film's interfaces are left out.", "known_error": "It usually reads low, and it failed its check on changes. For about 35 chalcogenide glasses and films at room temperature, it gave a median of about 0.75 of the measured value, and 0.6 to 1.15 for eight in ten. Most bulk selenides read about 0.7, as did Ge₂Sb₂Te₅, the best-measured film, while one laboratory's films and two Te-rich glasses mostly read high. It followed the changes among bulk Ge–Ga–Se glasses, but among like tellurides it did worse than assuming none. Other temperatures are unchecked, and many such glasses soften or crystallise below 600 K.", "at_300_k_w_per_m_k": 0.132, "along_x_y_and_z_at_300_k_w_per_m_k": [0.12, 0.147, 0.129], "by_temperature_w_per_m_k": {"100 K": 0.125, "150 K": 0.129, "200 K": 0.131, "250 K": 0.131, "300 K": 0.132, "400 K": 0.132, "500 K": 0.133, "600 K": 0.133}}, "run_times": ["r²SCAN+rVV10 relaxation, perturbation theory and Allen–Feldman sums in our DFT code (100 atoms): 2,531 s on 16 vCPUs (AMD EPYC)."]}